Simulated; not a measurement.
{"formula": "Ca2Ru2Ga", "space_group": "Immm", "property": "plasma frequency and Fermi velocity", "method": {"name": "r²SCAN", "program": "The DFT code and BoltzTraP2 26.3.1", "known_error": "In our tests on 28 metals, its plasma frequencies missed the measured ones by 13% in the median and were mostly too high, most of all in the magnets Fe and FeSn, at 1.7 and 2.6 times the measured."}, "notes": ["BoltzTraP2 interpolated the bands from 308 irreducible k-points. The sums over the Fermi surface are at 300 K, without spin–orbit coupling. The plasma frequency is Drude's, unscreened. All electrons are taken to have one mean free path λ, which isn't calculated. Correlations that make electrons heavier are left out."], "structure": {"cell": {"a": 4.354, "b": 5.049, "c": 9.431}, "sites": [["Ca", "4i", 0, 0, 0.3031], ["Ru", "4g", 0, 0.2654, 0], ["Ga", "2b", 0, 0.5, 0.5]], "relaxed_in": "r²SCAN", "starting_structure": "a calculated one from the Alexandria database"}, "values": {"plasma_frequency_eV": 4.7, "rms_fermi_velocity_1e5_m_per_s": 6.68, "resistivity_times_mean_free_path_1e-16_ohm_m2": 15.9, "lowest_plasma_frequency_eV": 2.0, "highest_plasma_frequency_eV": 6.06, "resistivity_times_mean_free_path_along_best_axis_1e-16_ohm_m2": 9.92, "resistivity_times_mean_free_path_along_worst_axis_1e-16_ohm_m2": 63.2}, "ground_state": {"method": "r²SCAN", "program": "dft", "energy_above_hull_meV_per_atom": 22, "magnetic_order": "none"}, "notes_on_the_results": {"notes": ["The plasma frequency is 6.06 eV along b, 5.04 along a and 2.00 along c, with a root mean square of 4.70. On their own k-mesh, these sums have 0.39 states per eV and atom at the Fermi level.", "The resistivity times λ is 9.92 × 10⁻¹⁶ Ω m² along b, 13.9 along a and 63.2 along c, with a harmonic mean of 15.9."]}, "run_times": {"this_property": ["r²SCAN single point with band energies, 3 runs (5 atoms, 432 k-points): from 12 s (bands at 132 k-points) to 19 s (bands at 320 k-points) on 4 vCPUs (AMD EPYC), summing to 47 s.", "BoltzTraP2, band interpolation and Boltzmann transport, 2 runs (5 atoms, 5 bands): 7 s (308 irreducible k-points) and 8 s (132 irreducible k-points) on 4 vCPUs (AMD EPYC).", "Together these used 4.1 vCPU-minutes."]}}